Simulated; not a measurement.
{"formula": "Ta2NbS6", "space_group": "C2/m", "property": "one free layer's structure and bands, and the energy to peel it off the crystal", "method": {"name": "r²SCAN+rVV10", "program": "dft", "known_error": "In our tests its exfoliation energies lay within the wide scatter of measurements for three crystals and 35% under the one measurement for a fourth, and of gapless layers only graphene has been compared, whose work function it put 0.3 eV too low."}, "notes": ["The layer's values leave out spin–orbit coupling.", "The shortest contact between the crystal's layers is S–S.", "The layer was relaxed with about 14 Å of vacuum between its images, keeping its symmetry, and wasn't tested for distortions or unstable vibrations. Its cell is converged to about 0.3% by its stress, with any steps made between relaxations in fixed cells.", "The space group and the ground state are the bulk crystal's, as are the sizes of the errors in the later notes, though their warnings about the method hold for the layer too."], "caution": "Some of these results are doubtful; see the notes after them.", "values": {"exfoliation_energy_meV_per_Å2": 21.9, "exfoliation_energy_meV_per_atom": 72, "exfoliation_energy_from_a_better_stacking_meV_per_Å2": 23.8, "layer_band_gap_eV": 0.0, "layer_states_at_fermi_level_per_eV_per_atom": 0.38, "layer_work_function_eV": 5.46, "layer_magnetic_order": "none", "layer_thickness_between_outermost_nuclei_Å": 3.14, "layer_strain_when_freed_percent": {"least": 0.1, "greatest": 0.2}, "layer_spacing_in_the_crystal_Å": 6.08, "shortest_contact_between_layers_Å": 3.49}, "structure": {"free_layer": {"layer_group_in_its_standard_setting": "c2/m11", "cell": {"a": 3.379, "b": 8.961, "gamma": 100.87}, "columns": ["element", "x", "y", "height_Å"], "atoms": [["Ta", 0.6568, 0.3136, -0.011], ["Ta", 0.3432, 0.6864, 0.011], ["Nb", 0.0, 0.0, 0.0], ["S", 0.5541, 0.1081, -1.572], ["S", 0.8881, 0.7762, -1.563], ["S", 0.2219, 0.4438, -1.405], ["S", 0.7781, 0.5562, 1.405], ["S", 0.1119, 0.2238, 1.563], ["S", 0.4459, 0.8919, 1.572]], "relaxed_in": "r²SCAN+rVV10"}, "bulk_crystal": {"cell": {"a": 15.726, "b": 3.374, "c": 7.167, "beta": 108.56}, "sites": [["Ta", "4i", 0.344, 0, 0.6858], ["Nb", "2a", 0, 0, 0], ["S", "4i", 0.1675, 0, 0.0775], ["S", "4i", 0.1719, 0, 0.5752], ["S", "4i", 0.5023, 0, 0.7453]], "relaxed_in": "r²SCAN+rVV10", "starting_structure": "a calculated one from the Alexandria database"}}, "ground_state": {"method": "r²SCAN+rVV10", "program": "dft", "energy_above_hull_meV_per_atom": 20, "magnetic_order": "none"}, "notes_on_the_results": {"notes": ["By an estimate from runs of rigid layers, the crystal would gain 2.0 meV/Å² by sliding its layers to another stacking."]}, "run_times": {"this_property": ["r²SCAN+rVV10 single point, 13 runs (9 atoms): from 10 s (119 k-points, cell with vacuum) to 30 s (1,309 k-points) on 16 vCPUs (AMD EPYC), summing to 5.0 min.", "r²SCAN+rVV10 relaxation in a fixed cell, 4 runs (9 atoms, 119 k-points, cell with vacuum, 5 steps): 17 to 20 s each on 16 vCPUs (AMD EPYC), summing to 73 s.", "r²SCAN+rVV10 single point with band energies (9 atoms, 112 k-points, bands at 157 k-points, cell with vacuum): 14 s on 16 vCPUs (AMD EPYC).", "Together these used 1.7 vCPU-hours."]}}